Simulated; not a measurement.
{"series": "Zr(CH3)2* → Zr(CH3)* + CH3*, on the clean faces of conductors", "what_changes": "the face", "about": "These values are gathered from the members' own records, and the series may have further members that aren't given here. A pair of members is compared in the methods that have both. The methods disagree on it if two put it in opposite orders, each by more than any stated margin, and it's otherwise too close to tell if one is within that margin. Signs are counted likewise. A percentage is null where the mean size is within the margin. Agreement between methods doesn't show that they're right.", "quantities": [{"quantity": "the reaction's energy, in eV", "methods_and_checks": ["Plane-wave PAW DFT. rev-vdW-DF2 made the structures and vibrations, from starts that learned potentials proposed, and r²SCAN+rVV10, optB88-vdW and RPBE are single points on those structures. optB88-vdW is close kin to rev-vdW-DF2, so their agreement shows little, and RPBE has no dispersion, so it binds large fragments too weakly. A star marks what is adsorbed. Each fragment is alone in its cell on a clean face, where a film that grows is crowded and rough. Energies are electronic, with no zero-point energy unless they say so. Against 9 binding energies of H, O and small molecules on Ru, Rh and Ir, derived from measurements, the mean absolute error was 0.33 eV (29% of the mean size) in rev-vdW-DF2, 0.49 (43%) in r²SCAN+rVV10, 0.33 (29%) in optB88-vdW and 0.29 (25%) in RPBE. In rev-vdW-DF2, all of them were too strong. RPBE's error is mostly that of NH₃ and two alkanes, which it binds too weakly or not at all. In rev-vdW-DF2, 7 differences between them of over 0.2 eV (0.61 on average) were 25% off, and 100% had the right sign. So rev-vdW-DF2 missed our pass mark (0.2 eV and 25%, with differences under 50% off and 85% right in sign). Trends between faces are barely tested. No measured case had a halogen, a precursor or a large ligand, or was on Mo or a compound. In all 26 whole reactions that were checked against tabulated enthalpies (of metal halides, carbonyls and RuO₄), all four methods put the way from the gaseous precursor to the film too far uphill, by a mean 1.6 to 1.9 eV a molecule (47% to 57% of the mean size). Their spread doesn't show this error, and how it's shared among the steps is unknown."], "members": [{"member": "D0₂₃-ZrAl₃(110)", "rev-vdW-DF2": 0.49, "r²SCAN+rVV10": 0.59, "optB88-vdW": 0.42, "RPBE": 0.2}, {"member": "ZrSi₂(021)", "rev-vdW-DF2": -0.7, "r²SCAN+rVV10": -0.79, "optB88-vdW": -0.69, "RPBE": -0.77}], "agreement": {"margin": 0.05, "all methods but RPBE": {"on_each_member's_sign": {"agree": 2, "disagree": 0}, "on_each_pair's_order": {"agree": 1, "disagree": 0}}, "all methods": {"on_each_member's_sign": {"agree": 2, "disagree": 0}, "on_each_pair's_order": {"agree": 1, "disagree": 0}}, "r²SCAN+rVV10 against rev-vdW-DF2": {"on_each_member's_sign": {"agree": 2, "disagree": 0}, "on_each_pair's_order": {"agree": 1, "disagree": 0}, "mean_difference": 0.005, "mean_absolute_difference_as_percent_of_the_mean_size": 16.0, "mean_absolute_difference_in_changes_between_members_as_percent_of_their_mean_size": 16.0}, "optB88-vdW against rev-vdW-DF2": {"on_each_member's_sign": {"agree": 2, "disagree": 0}, "on_each_pair's_order": {"agree": 1, "disagree": 0}, "mean_difference": -0.03, "mean_absolute_difference_as_percent_of_the_mean_size": 6.7, "mean_absolute_difference_in_changes_between_members_as_percent_of_their_mean_size": 6.7}, "RPBE against rev-vdW-DF2": {"on_each_member's_sign": {"agree": 2, "disagree": 0}, "on_each_pair's_order": {"agree": 1, "disagree": 0}, "mean_difference": -0.18, "mean_absolute_difference_as_percent_of_the_mean_size": 30.3, "mean_absolute_difference_in_changes_between_members_as_percent_of_their_mean_size": 18.5}}}, {"quantity": "the barrier, as the rise from the reactants to the highest of them, the top and the products, in eV", "methods_and_checks": ["Plane-wave PAW DFT. rev-vdW-DF2 made the structures and vibrations, from starts that learned potentials proposed, and r²SCAN+rVV10, optB88-vdW and RPBE are single points on those structures. optB88-vdW is close kin to rev-vdW-DF2, so their agreement shows little, and RPBE has no dispersion, so it binds large fragments too weakly. A star marks what is adsorbed. Each fragment is alone in its cell on a clean face, where a film that grows is crowded and rough. Energies are electronic, with no zero-point energy unless they say so. Against 15 barriers of small molecules on Ru, Rh, Ir and NiAl, derived from measurements (three are those of functionals that match molecular beams, one of them RPBE), the mean absolute error was 0.41 eV (46% of the mean size) in rev-vdW-DF2, 0.50 (55%) in r²SCAN+rVV10, 0.35 (39%) in optB88-vdW and 0.16 (18%) in RPBE. On average rev-vdW-DF2 put the 7 from the gas 0.56 eV (77%) too low, the 5 splittings on the surface 0.29 eV (31%) too low and the 3 recombinations 0.28 eV (22%) too high. In rev-vdW-DF2, 29 differences between them of over 0.2 eV (0.87 on average) were 58% off, and 86% had the right sign. So rev-vdW-DF2 missed our pass mark (0.2 eV and 25%, with differences under 50% off and 85% right in sign). RPBE met it. Trends between faces are barely tested. No measured case had a halogen, a precursor or a large ligand, or was on Mo or a silicide. In all 26 whole reactions that were checked against tabulated enthalpies (of metal halides, carbonyls and RuO₄), all four methods put the way from the gaseous precursor to the film too far uphill, by a mean 1.6 to 1.9 eV a molecule (47% to 57% of the mean size). Their spread doesn't show this error, and how it's shared among the steps is unknown."], "members": [{"member": "D0₂₃-ZrAl₃(110)", "note": "On a rigid slab the saddle has no imaginary mode, so its lowest one is left out of the rates.", "rev-vdW-DF2": 0.98, "r²SCAN+rVV10": 1.11, "optB88-vdW": 0.91, "RPBE": 0.8}, {"member": "ZrSi₂(021)", "rev-vdW-DF2": 0.28, "r²SCAN+rVV10": 0.29, "optB88-vdW": 0.24, "RPBE": 0.18}], "agreement": {"margin": 0.05, "all methods but RPBE": {"on_each_member's_sign": {"agree": 2, "disagree": 0}, "on_each_pair's_order": {"agree": 1, "disagree": 0}}, "all methods": {"on_each_member's_sign": {"agree": 2, "disagree": 0}, "on_each_pair's_order": {"agree": 1, "disagree": 0}}, "r²SCAN+rVV10 against rev-vdW-DF2": {"on_each_member's_sign": {"agree": 2, "disagree": 0}, "on_each_pair's_order": {"agree": 1, "disagree": 0}, "mean_difference": 0.07, "mean_absolute_difference_as_percent_of_the_mean_size": 11.1, "mean_absolute_difference_in_changes_between_members_as_percent_of_their_mean_size": 17.1}, "optB88-vdW against rev-vdW-DF2": {"on_each_member's_sign": {"agree": 2, "disagree": 0}, "on_each_pair's_order": {"agree": 1, "disagree": 0}, "mean_difference": -0.055, "mean_absolute_difference_as_percent_of_the_mean_size": 8.7, "mean_absolute_difference_in_changes_between_members_as_percent_of_their_mean_size": 4.3}, "RPBE against rev-vdW-DF2": {"on_each_member's_sign": {"agree": 2, "disagree": 0}, "on_each_pair's_order": {"agree": 1, "disagree": 0}, "mean_difference": -0.14, "mean_absolute_difference_as_percent_of_the_mean_size": 22.2, "mean_absolute_difference_in_changes_between_members_as_percent_of_their_mean_size": 11.4}}}]}